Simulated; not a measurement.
{"series": "Core levels after adsorption of CCTBA on amorphous SiO₂", "what_changes": "how the surface is ended", "about": "These values are gathered from the members' own records, and the series may have further members that aren't given here. A pair of members is compared in the methods that have both. The methods disagree on it if two put it in opposite orders, each by more than any stated margin, and it's otherwise too close to tell if one is within that margin. Signs are counted likewise. A percentage is null where the mean size is within the margin. Agreement between methods doesn't show that they're right.", "quantities": [{"quantity": "Co 2p3/2 binding energy from the clean face's vacuum level, in eV", "methods_and_checks": ["Plane-wave PAW DFT in VASP 6.6.1, as the difference of total energies with and without a core hole, corrected on a surface for the hole's periodic images. Each functional takes the same structure, which r²SCAN+rVV10 in our DFT code relaxed, mostly from a learned potential's proposal. Each element's binding energies are tied to one measured line, so the functionals' agreement on their size shows little, and it's their changes between members that test them. The runs have a frozen core, and on our test molecules r²SCAN's 2p shifts of Al, Si, P and S were on average 6 to 7% larger than all-electron PySCF's, by up to 0.6 eV, and some metals' were off by as large a share or more. A small shift whose initial- and final-state parts nearly cancel can be off by a larger one. A member with unlike atoms of an element gives the sort that its note names. Unless the quantity names an element, that atom can be of another element from one member to the next, as the one that binds comes first. Outside metals each face has its own zero, its vacuum level, so a change of binding energy between faces includes that of their potentials, and spectra wouldn't show it as it stands. Members can differ in their site and coverage, and their own records have the known errors."], "members": [{"member": "amorphous SiO₂ with 4.1 Si–CH₃ per nm²", "note": "2p3/2 of Co in CCTBA (which has no bond to the surface), bonded to 5 C and Co; its sort is unchecked against measurements", "r²SCAN": 785.92, "HSE06": 785.72, "PBEsol": 785.88}, {"member": "amorphous SiO₂ with 4.1 OH per nm²", "note": "2p3/2 of Co in CCTBA (which has no bond to the surface), bonded to 5 C and Co; its sort is unchecked against measurements", "r²SCAN": 786.21, "HSE06": 786.03, "PBEsol": 786.15}], "agreement": {"margin": 0.1, "all methods": {"on_each_member's_sign": {"agree": 2, "disagree": 0}, "on_each_pair's_order": {"agree": 1, "disagree": 0}}, "HSE06 against r²SCAN": {"on_each_member's_sign": {"agree": 2, "disagree": 0}, "on_each_pair's_order": {"agree": 1, "disagree": 0}, "mean_difference": -0.19, "mean_absolute_difference_as_percent_of_the_mean_size": 0.0, "mean_absolute_difference_in_changes_between_members_as_percent_of_their_mean_size": 6.9}, "PBEsol against r²SCAN": {"on_each_member's_sign": {"agree": 2, "disagree": 0}, "on_each_pair's_order": {"agree": 1, "disagree": 0}, "mean_difference": -0.05, "mean_absolute_difference_as_percent_of_the_mean_size": 0.0, "mean_absolute_difference_in_changes_between_members_as_percent_of_their_mean_size": 6.9}}}, {"quantity": "shift from free CCTBA's Co bonded to 5 C and Co, in eV", "methods_and_checks": ["Plane-wave PAW DFT in VASP 6.6.1, as the difference of total energies with and without a core hole, corrected on a surface for the hole's periodic images. Each functional takes the same structure, which r²SCAN+rVV10 in our DFT code relaxed, mostly from a learned potential's proposal. Each element's binding energies are tied to one measured line, so the functionals' agreement on their size shows little, and it's their changes between members that test them. The runs have a frozen core, and on our test molecules r²SCAN's 2p shifts of Al, Si, P and S were on average 6 to 7% larger than all-electron PySCF's, by up to 0.6 eV, and some metals' were off by as large a share or more. A small shift whose initial- and final-state parts nearly cancel can be off by a larger one. A member with unlike atoms of an element gives the sort that its note names. Unless the quantity names an element, that atom can be of another element from one member to the next, as the one that binds comes first. Outside metals each face has its own zero, its vacuum level, so a change of binding energy between faces includes that of their potentials, and spectra wouldn't show it as it stands. Members can differ in their site and coverage, and their own records have the known errors."], "members": [{"member": "amorphous SiO₂ with 4.1 Si–CH₃ per nm²", "note": "2p3/2 of Co in CCTBA (which has no bond to the surface), bonded to 5 C and Co; counted from free CCTBA's Co bonded to 5 C and Co; its sort is unchecked against measurements", "r²SCAN": -0.95, "HSE06": -0.93, "PBEsol": -0.98}, {"member": "amorphous SiO₂ with 4.1 OH per nm²", "note": "2p3/2 of Co in CCTBA (which has no bond to the surface), bonded to 5 C and Co; counted from free CCTBA's Co bonded to 5 C and Co; its sort is unchecked against measurements", "r²SCAN": -0.66, "HSE06": -0.63, "PBEsol": -0.71}], "agreement": {"margin": 0.1, "all methods": {"on_each_member's_sign": {"agree": 2, "disagree": 0}, "on_each_pair's_order": {"agree": 1, "disagree": 0}}, "HSE06 against r²SCAN": {"on_each_member's_sign": {"agree": 2, "disagree": 0}, "on_each_pair's_order": {"agree": 1, "disagree": 0}, "mean_difference": 0.025, "mean_absolute_difference_as_percent_of_the_mean_size": 3.1, "mean_absolute_difference_in_changes_between_members_as_percent_of_their_mean_size": 3.4}, "PBEsol against r²SCAN": {"on_each_member's_sign": {"agree": 2, "disagree": 0}, "on_each_pair's_order": {"agree": 1, "disagree": 0}, "mean_difference": -0.04, "mean_absolute_difference_as_percent_of_the_mean_size": 5.0, "mean_absolute_difference_in_changes_between_members_as_percent_of_their_mean_size": 6.9}}}, {"quantity": "O 1s binding energy from the clean face's vacuum level, in eV", "methods_and_checks": ["Plane-wave PAW DFT in VASP 6.6.1, as the difference of total energies with and without a core hole, corrected on a surface for the hole's periodic images. Each functional takes the same structure, which r²SCAN+rVV10 in our DFT code relaxed, mostly from a learned potential's proposal. Each element's binding energies are tied to one measured line, so the functionals' agreement on their size shows little, and it's their changes between members that test them. The runs have a frozen core, and on our test molecules r²SCAN's 2p shifts of Al, Si, P and S were on average 6 to 7% larger than all-electron PySCF's, by up to 0.6 eV, and some metals' were off by as large a share or more. A small shift whose initial- and final-state parts nearly cancel can be off by a larger one. A member with unlike atoms of an element gives the sort that its note names. Unless the quantity names an element, that atom can be of another element from one member to the next, as the one that binds comes first. Outside metals each face has its own zero, its vacuum level, so a change of binding energy between faces includes that of their potentials, and spectra wouldn't show it as it stands. Members can differ in their site and coverage, and their own records have the known errors."], "members": [{"member": "amorphous SiO₂ with 4.1 Si–CH₃ per nm²", "note": "1s of O in CCTBA (which has no bond to the surface), bonded to C; its sort is unchecked against measurements", "r²SCAN": 538.54, "HSE06": 538.57, "PBEsol": 538.52}, {"member": "amorphous SiO₂ with 4.1 OH per nm²", "note": "1s of O in CCTBA (which has no bond to the surface), bonded to C; its sort is unchecked against measurements", "r²SCAN": 538.93, "HSE06": 538.92, "PBEsol": 538.91}], "agreement": {"margin": 0.1, "all methods": {"on_each_member's_sign": {"agree": 2, "disagree": 0}, "on_each_pair's_order": {"agree": 1, "disagree": 0}}, "HSE06 against r²SCAN": {"on_each_member's_sign": {"agree": 2, "disagree": 0}, "on_each_pair's_order": {"agree": 1, "disagree": 0}, "mean_difference": 0.01, "mean_absolute_difference_as_percent_of_the_mean_size": 0.0, "mean_absolute_difference_in_changes_between_members_as_percent_of_their_mean_size": 10.3}, "PBEsol against r²SCAN": {"on_each_member's_sign": {"agree": 2, "disagree": 0}, "on_each_pair's_order": {"agree": 1, "disagree": 0}, "mean_difference": -0.02, "mean_absolute_difference_as_percent_of_the_mean_size": 0.0, "mean_absolute_difference_in_changes_between_members_as_percent_of_their_mean_size": 0.0}}}, {"quantity": "shift from free CCTBA's O bonded to C, in eV", "methods_and_checks": ["Plane-wave PAW DFT in VASP 6.6.1, as the difference of total energies with and without a core hole, corrected on a surface for the hole's periodic images. Each functional takes the same structure, which r²SCAN+rVV10 in our DFT code relaxed, mostly from a learned potential's proposal. Each element's binding energies are tied to one measured line, so the functionals' agreement on their size shows little, and it's their changes between members that test them. The runs have a frozen core, and on our test molecules r²SCAN's 2p shifts of Al, Si, P and S were on average 6 to 7% larger than all-electron PySCF's, by up to 0.6 eV, and some metals' were off by as large a share or more. A small shift whose initial- and final-state parts nearly cancel can be off by a larger one. A member with unlike atoms of an element gives the sort that its note names. Unless the quantity names an element, that atom can be of another element from one member to the next, as the one that binds comes first. Outside metals each face has its own zero, its vacuum level, so a change of binding energy between faces includes that of their potentials, and spectra wouldn't show it as it stands. Members can differ in their site and coverage, and their own records have the known errors."], "members": [{"member": "amorphous SiO₂ with 4.1 Si–CH₃ per nm²", "note": "1s of O in CCTBA (which has no bond to the surface), bonded to C; counted from free CCTBA's O bonded to C; its sort is unchecked against measurements", "r²SCAN": -0.98, "HSE06": -0.94, "PBEsol": -1.02}, {"member": "amorphous SiO₂ with 4.1 OH per nm²", "note": "1s of O in CCTBA (which has no bond to the surface), bonded to C; counted from free CCTBA's O bonded to C; its sort is unchecked against measurements", "r²SCAN": -0.59, "HSE06": -0.59, "PBEsol": -0.63}], "agreement": {"margin": 0.1, "all methods": {"on_each_member's_sign": {"agree": 2, "disagree": 0}, "on_each_pair's_order": {"agree": 1, "disagree": 0}}, "HSE06 against r²SCAN": {"on_each_member's_sign": {"agree": 2, "disagree": 0}, "on_each_pair's_order": {"agree": 1, "disagree": 0}, "mean_difference": 0.02, "mean_absolute_difference_as_percent_of_the_mean_size": 2.5, "mean_absolute_difference_in_changes_between_members_as_percent_of_their_mean_size": 10.3}, "PBEsol against r²SCAN": {"on_each_member's_sign": {"agree": 2, "disagree": 0}, "on_each_pair's_order": {"agree": 1, "disagree": 0}, "mean_difference": -0.04, "mean_absolute_difference_as_percent_of_the_mean_size": 5.1, "mean_absolute_difference_in_changes_between_members_as_percent_of_their_mean_size": 0.0}}}, {"quantity": "C 1s binding energy from the clean face's vacuum level, in eV", "methods_and_checks": ["Plane-wave PAW DFT in VASP 6.6.1, as the difference of total energies with and without a core hole, corrected on a surface for the hole's periodic images. Each functional takes the same structure, which r²SCAN+rVV10 in our DFT code relaxed, mostly from a learned potential's proposal. Each element's binding energies are tied to one measured line, so the functionals' agreement on their size shows little, and it's their changes between members that test them. The runs have a frozen core, and on our test molecules r²SCAN's 2p shifts of Al, Si, P and S were on average 6 to 7% larger than all-electron PySCF's, by up to 0.6 eV, and some metals' were off by as large a share or more. A small shift whose initial- and final-state parts nearly cancel can be off by a larger one. A member with unlike atoms of an element gives the sort that its note names. Unless the quantity names an element, that atom can be of another element from one member to the next, as the one that binds comes first. Outside metals each face has its own zero, its vacuum level, so a change of binding energy between faces includes that of their potentials, and spectra wouldn't show it as it stands. Members can differ in their site and coverage, and their own records have the known errors."], "members": [{"member": "amorphous SiO₂ with 4.1 Si–CH₃ per nm²", "note": "1s of C in CCTBA (which has no bond to the surface), bonded to H, C and 2 Co; its sort is unchecked against measurements", "r²SCAN": 289.12, "HSE06": 289.06, "PBEsol": 289.27}, {"member": "amorphous SiO₂ with 4.1 OH per nm²", "note": "1s of C in CCTBA (which has no bond to the surface), bonded to O and Co; its own record has a doubt; its sort is unchecked against measurements. Its energy was slow to settle, probably as electrons drifted into a level that the hole pulls down, so every functional's value may include some or all of that transfer.", "HSE06": 293.04, "PBEsol": 292.65}]}, {"quantity": "shift from free CCTBA's C bonded to H, C and 2 Co, in eV", "methods_and_checks": ["Plane-wave PAW DFT in VASP 6.6.1, as the difference of total energies with and without a core hole, corrected on a surface for the hole's periodic images. Each functional takes the same structure, which r²SCAN+rVV10 in our DFT code relaxed, mostly from a learned potential's proposal. Each element's binding energies are tied to one measured line, so the functionals' agreement on their size shows little, and it's their changes between members that test them. The runs have a frozen core, and on our test molecules r²SCAN's 2p shifts of Al, Si, P and S were on average 6 to 7% larger than all-electron PySCF's, by up to 0.6 eV, and some metals' were off by as large a share or more. A small shift whose initial- and final-state parts nearly cancel can be off by a larger one. A member with unlike atoms of an element gives the sort that its note names. Unless the quantity names an element, that atom can be of another element from one member to the next, as the one that binds comes first. Outside metals each face has its own zero, its vacuum level, so a change of binding energy between faces includes that of their potentials, and spectra wouldn't show it as it stands. Members can differ in their site and coverage, and their own records have the known errors."], "members": [{"member": "amorphous SiO₂ with 4.1 Si–CH₃ per nm²", "note": "1s of C in CCTBA (which has no bond to the surface), bonded to H, C and 2 Co; counted from free CCTBA's C bonded to H, C and 2 Co; its sort is unchecked against measurements", "r²SCAN": -1.07, "HSE06": -1.05, "PBEsol": -1.1}, {"member": "amorphous SiO₂ with 4.1 OH per nm²", "note": "1s of C in CCTBA (which has no bond to the surface), bonded to H, C and 2 Co; counted from free CCTBA's C bonded to H, C and 2 Co; its sort is unchecked against measurements", "r²SCAN": -0.6, "HSE06": -0.6, "PBEsol": -0.64}], "agreement": {"margin": 0.1, "all methods": {"on_each_member's_sign": {"agree": 2, "disagree": 0}, "on_each_pair's_order": {"agree": 1, "disagree": 0}}, "HSE06 against r²SCAN": {"on_each_member's_sign": {"agree": 2, "disagree": 0}, "on_each_pair's_order": {"agree": 1, "disagree": 0}, "mean_difference": 0.01, "mean_absolute_difference_as_percent_of_the_mean_size": 1.2, "mean_absolute_difference_in_changes_between_members_as_percent_of_their_mean_size": 4.3}, "PBEsol against r²SCAN": {"on_each_member's_sign": {"agree": 2, "disagree": 0}, "on_each_pair's_order": {"agree": 1, "disagree": 0}, "mean_difference": -0.035, "mean_absolute_difference_as_percent_of_the_mean_size": 4.2, "mean_absolute_difference_in_changes_between_members_as_percent_of_their_mean_size": 2.1}}}, {"quantity": "shift from free CCTBA's C bonded to O and Co, in eV", "methods_and_checks": ["Plane-wave PAW DFT in VASP 6.6.1, as the difference of total energies with and without a core hole, corrected on a surface for the hole's periodic images. Each functional takes the same structure, which r²SCAN+rVV10 in our DFT code relaxed, mostly from a learned potential's proposal. Each element's binding energies are tied to one measured line, so the functionals' agreement on their size shows little, and it's their changes between members that test them. The runs have a frozen core, and on our test molecules r²SCAN's 2p shifts of Al, Si, P and S were on average 6 to 7% larger than all-electron PySCF's, by up to 0.6 eV, and some metals' were off by as large a share or more. A small shift whose initial- and final-state parts nearly cancel can be off by a larger one. A member with unlike atoms of an element gives the sort that its note names. Unless the quantity names an element, that atom can be of another element from one member to the next, as the one that binds comes first. Outside metals each face has its own zero, its vacuum level, so a change of binding energy between faces includes that of their potentials, and spectra wouldn't show it as it stands. Members can differ in their site and coverage, and their own records have the known errors."], "members": [{"member": "amorphous SiO₂ with 4.1 Si–CH₃ per nm²", "note": "1s of C in CCTBA (which has no bond to the surface), bonded to O and Co; counted from free CCTBA's C bonded to O and Co (the mean of 6 such atoms, at 293.23 eV in r²SCAN, which lie from 293.15 to 293.38); its own record has a doubt; its sort is unchecked against measurements. Its energy was slow to settle, probably as electrons drifted into a level that the hole pulls down, so every functional's value may include some or all of that transfer.", "HSE06": -0.91, "PBEsol": -0.95}, {"member": "amorphous SiO₂ with 4.1 OH per nm²", "note": "1s of C in CCTBA (which has no bond to the surface), bonded to O and Co; counted from free CCTBA's C bonded to O and Co (the mean of 6 such atoms, at 293.23 eV in r²SCAN, which lie from 293.15 to 293.38); its own record has a doubt; its sort is unchecked against measurements. Its energy was slow to settle, probably as electrons drifted into a level that the hole pulls down, so every functional's value may include some or all of that transfer.", "PBEsol": -0.59}]}, {"quantity": "shift from free CCTBA's C bonded to 2 C and 2 Co, in eV", "methods_and_checks": ["Plane-wave PAW DFT in VASP 6.6.1, as the difference of total energies with and without a core hole, corrected on a surface for the hole's periodic images. Each functional takes the same structure, which r²SCAN+rVV10 in our DFT code relaxed, mostly from a learned potential's proposal. Each element's binding energies are tied to one measured line, so the functionals' agreement on their size shows little, and it's their changes between members that test them. The runs have a frozen core, and on our test molecules r²SCAN's 2p shifts of Al, Si, P and S were on average 6 to 7% larger than all-electron PySCF's, by up to 0.6 eV, and some metals' were off by as large a share or more. A small shift whose initial- and final-state parts nearly cancel can be off by a larger one. A member with unlike atoms of an element gives the sort that its note names. Unless the quantity names an element, that atom can be of another element from one member to the next, as the one that binds comes first. Outside metals each face has its own zero, its vacuum level, so a change of binding energy between faces includes that of their potentials, and spectra wouldn't show it as it stands. Members can differ in their site and coverage, and their own records have the known errors."], "members": [{"member": "amorphous SiO₂ with 4.1 Si–CH₃ per nm²", "note": "1s of C in CCTBA (which has no bond to the surface), bonded to 2 C and 2 Co; counted from free CCTBA's C bonded to 2 C and 2 Co; its sort is unchecked against measurements", "r²SCAN": -0.95, "HSE06": -0.93, "PBEsol": -0.98}, {"member": "amorphous SiO₂ with 4.1 OH per nm²", "note": "1s of C in CCTBA (which has no bond to the surface), bonded to 2 C and 2 Co; counted from free CCTBA's C bonded to 2 C and 2 Co; its sort is unchecked against measurements", "r²SCAN": -0.61, "HSE06": -0.61, "PBEsol": -0.65}], "agreement": {"margin": 0.1, "all methods": {"on_each_member's_sign": {"agree": 2, "disagree": 0}, "on_each_pair's_order": {"agree": 1, "disagree": 0}}, "HSE06 against r²SCAN": {"on_each_member's_sign": {"agree": 2, "disagree": 0}, "on_each_pair's_order": {"agree": 1, "disagree": 0}, "mean_difference": 0.01, "mean_absolute_difference_as_percent_of_the_mean_size": 1.3, "mean_absolute_difference_in_changes_between_members_as_percent_of_their_mean_size": 5.9}, "PBEsol against r²SCAN": {"on_each_member's_sign": {"agree": 2, "disagree": 0}, "on_each_pair's_order": {"agree": 1, "disagree": 0}, "mean_difference": -0.035, "mean_absolute_difference_as_percent_of_the_mean_size": 4.5, "mean_absolute_difference_in_changes_between_members_as_percent_of_their_mean_size": 2.9}}}, {"quantity": "shift from free CCTBA's C bonded to 3 H and C, in eV", "methods_and_checks": ["Plane-wave PAW DFT in VASP 6.6.1, as the difference of total energies with and without a core hole, corrected on a surface for the hole's periodic images. Each functional takes the same structure, which r²SCAN+rVV10 in our DFT code relaxed, mostly from a learned potential's proposal. Each element's binding energies are tied to one measured line, so the functionals' agreement on their size shows little, and it's their changes between members that test them. The runs have a frozen core, and on our test molecules r²SCAN's 2p shifts of Al, Si, P and S were on average 6 to 7% larger than all-electron PySCF's, by up to 0.6 eV, and some metals' were off by as large a share or more. A small shift whose initial- and final-state parts nearly cancel can be off by a larger one. A member with unlike atoms of an element gives the sort that its note names. Unless the quantity names an element, that atom can be of another element from one member to the next, as the one that binds comes first. Outside metals each face has its own zero, its vacuum level, so a change of binding energy between faces includes that of their potentials, and spectra wouldn't show it as it stands. Members can differ in their site and coverage, and their own records have the known errors."], "members": [{"member": "amorphous SiO₂ with 4.1 Si–CH₃ per nm²", "note": "1s of C in CCTBA (which has no bond to the surface), bonded to 3 H and C; counted from free CCTBA's C bonded to 3 H and C; its sort is unchecked against measurements", "r²SCAN": -1.07, "HSE06": -1.05, "PBEsol": -1.1}, {"member": "amorphous SiO₂ with 4.1 OH per nm²", "note": "1s of C in CCTBA (which has no bond to the surface), bonded to 3 H and C; counted from free CCTBA's C bonded to 3 H and C; its sort is unchecked against measurements", "r²SCAN": -1.16, "HSE06": -1.15, "PBEsol": -1.21}], "agreement": {"margin": 0.1, "all methods": {"on_each_member's_sign": {"agree": 2, "disagree": 0}, "on_each_pair's_order": {"agree": 0, "disagree": 0, "too_close_to_tell": 1}}, "HSE06 against r²SCAN": {"on_each_member's_sign": {"agree": 2, "disagree": 0}, "on_each_pair's_order": {"agree": 0, "disagree": 0, "too_close_to_tell": 1}, "mean_difference": 0.015, "mean_absolute_difference_as_percent_of_the_mean_size": 1.3, "mean_absolute_difference_in_changes_between_members_as_percent_of_their_mean_size": null}, "PBEsol against r²SCAN": {"on_each_member's_sign": {"agree": 2, "disagree": 0}, "on_each_pair's_order": {"agree": 0, "disagree": 0, "too_close_to_tell": 1}, "mean_difference": -0.04, "mean_absolute_difference_as_percent_of_the_mean_size": 3.6, "mean_absolute_difference_in_changes_between_members_as_percent_of_their_mean_size": null}}}, {"quantity": "shift from free CCTBA's C bonded to 4 C, in eV", "methods_and_checks": ["Plane-wave PAW DFT in VASP 6.6.1, as the difference of total energies with and without a core hole, corrected on a surface for the hole's periodic images. Each functional takes the same structure, which r²SCAN+rVV10 in our DFT code relaxed, mostly from a learned potential's proposal. Each element's binding energies are tied to one measured line, so the functionals' agreement on their size shows little, and it's their changes between members that test them. The runs have a frozen core, and on our test molecules r²SCAN's 2p shifts of Al, Si, P and S were on average 6 to 7% larger than all-electron PySCF's, by up to 0.6 eV, and some metals' were off by as large a share or more. A small shift whose initial- and final-state parts nearly cancel can be off by a larger one. A member with unlike atoms of an element gives the sort that its note names. Unless the quantity names an element, that atom can be of another element from one member to the next, as the one that binds comes first. Outside metals each face has its own zero, its vacuum level, so a change of binding energy between faces includes that of their potentials, and spectra wouldn't show it as it stands. Members can differ in their site and coverage, and their own records have the known errors."], "members": [{"member": "amorphous SiO₂ with 4.1 Si–CH₃ per nm²", "note": "1s of C in CCTBA (which has no bond to the surface), bonded to 4 C; counted from free CCTBA's C bonded to 4 C; its sort is unchecked against measurements", "r²SCAN": -0.97, "HSE06": -0.95, "PBEsol": -1.0}, {"member": "amorphous SiO₂ with 4.1 OH per nm²", "note": "1s of C in CCTBA (which has no bond to the surface), bonded to 4 C; counted from free CCTBA's C bonded to 4 C; its sort is unchecked against measurements", "r²SCAN": -0.86, "HSE06": -0.85, "PBEsol": -0.9}], "agreement": {"margin": 0.1, "all methods": {"on_each_member's_sign": {"agree": 2, "disagree": 0}, "on_each_pair's_order": {"agree": 0, "disagree": 0, "too_close_to_tell": 1}}, "HSE06 against r²SCAN": {"on_each_member's_sign": {"agree": 2, "disagree": 0}, "on_each_pair's_order": {"agree": 0, "disagree": 0, "too_close_to_tell": 1}, "mean_difference": 0.015, "mean_absolute_difference_as_percent_of_the_mean_size": 1.6, "mean_absolute_difference_in_changes_between_members_as_percent_of_their_mean_size": 9.1}, "PBEsol against r²SCAN": {"on_each_member's_sign": {"agree": 2, "disagree": 0}, "on_each_pair's_order": {"agree": 0, "disagree": 0, "too_close_to_tell": 1}, "mean_difference": -0.035, "mean_absolute_difference_as_percent_of_the_mean_size": 3.8, "mean_absolute_difference_in_changes_between_members_as_percent_of_their_mean_size": 9.1}}}]}